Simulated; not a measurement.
{"formula": "Ca2HfO4", "space_group": "Pbam", "property": "dielectric response", "method": {"name": "r²SCAN perturbation theory, at 0 K", "program": "dft", "known_error": "In our tests against measurements, in r²SCAN, electronic permittivities under 5, in transition metals' compounds, were typically 10% off (4 crystals), and static ones under 20 were 4% off (85, mostly measured at room temperature)."}, "notes": ["The indices and the reflectance, at normal incidence, hold well below the gap and above the vibrations, and the polarisability is by Clausius and Mossotti's relation. A single permittivity is a mean over directions, and the single index and the reflectance follow from the mean electronic permittivity. The principal indices are listed lowest first, and the birefringence is their spread.", "Tensors have x along a and y in the plane of a and b, and a Born tensor is that of the atom at its site's listed position, with a row for each direction of the field. An element's sites are numbered in the structure's order.", "The listed frequencies are harmonic, at Γ and transverse, with each degenerate set given once. Stability away from Γ wasn't calculated.", "The values leave out spin–orbit coupling.", "The remaining notes are on the crystal's structure and ground state.", "The gap in r²SCAN is typically 20 to 30% too narrow, by our tests."], "caution": "The crystal's structure or ground state is in some doubt; see the notes after the results.", "values": {"static_permittivity": 17.2, "electronic_permittivity": 3.74, "ionic_permittivity": 13.5, "refractive_index": 1.93, "principal_refractive_indices": [1.903, 1.914, 1.984], "birefringence": 0.081, "reflectance_below_the_gap": 0.101, "electronic_polarisability_Å3_per_formula_unit": 10.5, "static_permittivity_tensor": [[12.2, 0, 0], [0, 16.7, 0], [0, 0, 22.8]], "electronic_permittivity_tensor": [[3.62, 0, 0], [0, 3.66, 0], [0, 0, 3.94]], "born_charges_e": [{"site": "Ca", "mean": 2.39, "tensor": [[2.68, 0.15, 0], [0.36, 2.3, 0], [0, 0, 2.19]]}, {"site": "Hf", "mean": 4.83, "tensor": [[3.73, -0.36, 0], [-0.46, 4.8, 0], [0, 0, 5.95]]}, {"site": "O1", "mean": -2.44, "tensor": [[-2.42, -0.35, 0], [-0.3, -1.88, 0], [0, 0, -3.03]]}, {"site": "O2", "mean": -2.36, "tensor": [[-2.13, 0.33, 0], [0.43, -2.81, 0], [0, 0, -2.14]]}], "infrared_active_frequencies_cm-1": [90, 120, 125, 159, 204, 235, 271, 290, 325, 350, 371, 386, 391, 426, 463, 502, 583], "permittivity_that_each_adds": [0.59, 0.1, 2.22, 0.09, 1.26, 0.25, 1.49, 3.95, 1.05, 1.01, 0.37, 0.12, 0.42, 0.35, 0.0, 0.2, 0.0], "other_optical_frequencies_cm-1": [76, 146, 147, 186, 187, 208, 233, 279, 282, 283, 339, 360, 367, 382, 387, 423, 426, 487, 513, 574, 643, 665], "highest_polar_longitudinal_frequency_cm-1": 644}, "structure": {"cell": {"a": 5.709, "b": 9.847, "c": 3.263}, "sites": [["Ca", "4g", 0.0669, 0.3195, 0], ["Hf", "2b", 0, 0, 0.5], ["O", "4g", 0.2278, 0.0445, 0], ["O", "4h", 0.138, 0.8066, 0.5]], "relaxed_in": "r²SCAN", "starting_structure": "a calculated one from the Materials Project"}, "ground_state": {"method": "r²SCAN", "program": "dft", "energy_above_hull_meV_per_atom": 3, "magnetic_order": "none"}, "notes_on_the_results": {"notes": ["Of the 13.5 that the ions add to the mean permittivity, 3.95 comes from the vibration at 290 cm⁻¹ (kinetic energy 74% O and 25% Ca), 2.22 from that at 125 cm⁻¹ (43% Hf, 41% Ca and 16% O) and 1.49 from that at 271 cm⁻¹ (53% O, 27% Ca and 20% Hf). The lowest vibration that adds 0.1 or more is at 90 cm⁻¹ (75% Hf and 18% O), and adds 0.59. The polar vibrations' mean frequency, weighted by what each adds and taken over inverse squares, is 195 cm⁻¹.", "The lowest optical vibration's kinetic energy is 97% Hf, and the highest one's 95% O.", "The structure's symmetry forbids piezoelectricity.", "The remaining notes are on the crystal's structure and ground state.", "Learned potentials relaxed some other structures of this formula and put them higher, and DFT didn't calculate them, so one may still be lower."]}, "run_times": {"this_property": ["r²SCAN DFPT Γ-point phonons, permittivity and Born charges with their ground state (14 atoms, 60 k-points, 240-point k-mesh for the field's response in a reduced basis): 4.7 min on 16 vCPUs (AMD EPYC)."]}}